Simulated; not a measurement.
{"formula": "Ca2Ge", "space_group": "Fm-3m", "property": "point defect", "of": {"defect": "Mg on Ca's site"}, "method": {"name": "r²SCAN supercell at one k-point, searched from several starting structures in PBEsol, corrected for its size, and set against HSE06's band edges", "program": "VASP 6.6.1, with our DFT code for the band edges and the permittivity, and pydefect 0.10.1 for the correction"}, "notes": ["An electron that might trap itself beside it wasn't sought. Only the nearest neighbours are listed, so longer bonds may be left out."], "values": {"host_band_gap_eV": 1.03, "stable_charges": [0], "transition_levels": [], "formation_energy_with_fermi_level_at_valence_band_top_eV": {"0": 0.49}, "formation_energy_with_fermi_level_in_mid_gap_eV": 0.49, "growth_for_these_energies": {"favours_the_defect": "most", "chemical_potentials_from_elements_at_0_K_eV": {"Mg": -0.49, "Ca": -0.68}, "in_equilibrium_with": ["solid CaMgGe from the Materials Project"]}}, "structure": {"cell": {"a": 7.172}, "sites": [["Ca", "8c", 0.25, 0.25, 0.25], ["Ge", "4a", 0, 0, 0]], "relaxed_in": "r²SCAN", "starting_structure": "a calculated one from the Materials Project"}, "ground_state": {"method": "r²SCAN", "program": "our DFT code", "energy_above_hull_meV_per_atom": 0, "magnetic_order": "none"}, "notes_on_the_results": {"notes": ["Charges from +2 to −2 were calculated, in a supercell of 48 atoms whose images lie 12.4 Å apart. There, at one mean-value k-point, away from Γ, VASP relaxed 15 defect structures with PBEsol, and then, with r²SCAN, the best at each charge that the defect held. A relaxation stops, often at its first step in the second functional, once it is predicted to gain under 4 meV more in the first or 8 meV in the second, and that gain is counted. One that runs out of steps may have up to 50 meV left. The size correction (after Kumagai and Oba) uses a static permittivity of 15.9.", "Aligned by the mean electrostatic potential, HSE06's valence-band top lies 0.20 eV below r²SCAN's, and its conduction-band bottom 0.02 eV above r²SCAN's, whose gap is 0.81 eV with the supercell's settings. Unless it is said below, a deep level stays put while those edges move, so its depth changes by that edge's shift.", "The defect is neutral at every Fermi level, with no level in the gap.", "At a charge of 0, it has 4 Ge at 3.04 Å and 6 Ca at 3.51 Å, where Ca had 4 Ge at 3.11 Å and 6 Ca at 3.59 Å.", "The remaining notes are on the crystal's structure and ground state.", "At its size, the gap in r²SCAN is typically 20 to 40% too narrow, by our tests, and can be under half the real one."], "on_the_method": {"known_error": "This sort of defect wasn't checked systematically, but donors' levels deeper than 0.1 eV were 0.4 eV from measured ones on average, and anion vacancies' 0.6 eV; formation energies were 0.5 eV off for Schottky and Frenkel pairs, nearly all in halides, and a like calculation of neutral oxygen vacancies was 0.8 eV off."}}, "run_times": {"this_property": ["Our DFT code, r²SCAN single point (3 atoms, 5×5×5 k-mesh): 4 s on 4 vCPUs (Intel Xeon).", "Our DFT code, HSE06 single point with band energies (3 atoms, 6×6×6 k-mesh, bands at 2 k-points): 12 s on 16 vCPUs (Intel Xeon).", "Our DFT code, r²SCAN single point with band energies (3 atoms, 6×6×6 k-mesh, bands at 4 k-points): 5 s on 4 vCPUs (Intel Xeon).", "Our DFT code, r²SCAN DFPT Γ-point phonons, permittivity and Born charges with their ground state (3 atoms, 6×6×6 k-mesh, further k-points of its own for the field's response): 25 s on 4 vCPUs (Intel Xeon).", "pydefect, finite-size charge corrections, 13 runs: 2 to 3 s each on 4 vCPUs, summing to 30 s.", "Its runs, timed or not, include those on the perfect crystal, and any on an element, but not those behind its hull of competing phases."]}}